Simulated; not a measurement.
{"formula": "CoIr5", "space_group": "P-62m", "property": "magnetocrystalline anisotropy and orbital moments", "method": {"name": "r²SCAN with spin–orbit coupling, in the projected form, by second variation, summed by tetrahedra", "program": "dft", "known_error": "On 20 ferromagnetic metals in our tests, given their measured structures and orders, it had the measured easy direction for 16 and the anisotropy constant within a factor of two for 10, but another order can reverse its sign. r²SCAN has no unique form for spins that can tilt. On 60 random magnets with small cells, in the DFT code but with smearing, older PAW data and coarser k-meshes, the spin–orbit part in its multicollinear form, which we trust less, differed from the projected form's by a median of 21%, and had the other sign for 6. In the projected form, second variation came within 10% of self-consistent runs for 56 of the 58 of those that had both."}, "notes": ["With so heavy an element, second variation can be a third off a self-consistent result.", "The anisotropy is for 0 K, and includes the dipolar energy. We haven't tested the orbital moments against measurements.", "An element's sites are numbered as they come in the structure.", "The remaining notes are on the crystal's structure and ground state.", "r²SCAN puts the magnetic metals Cr, Fe and Co too low in energy beside many of their compounds, so one that has been made can seem unstable, most of all where that element is among its competing phases.", "A non-collinear magnetic order, of which none was calculated, may be lower.", "r²SCAN can give a metal moments that are too large, or that the real one lacks, and can choose the wrong order."], "caution": "The crystal's structure or ground state is in some doubt; see the notes after the results.", "structure": {"cell": {"a": 4.688, "c": 4.347}, "sites": [["Co", "1a", 0, 0, 0], ["Ir", "2c", "1/3", "2/3", 0], ["Ir", "3g", 0.329, 0, 0.5]], "relaxed_in": "r²SCAN", "starting_structure": "a calculated one from the Alexandria database"}, "values": {"anisotropy_constant_MJ_per_m3": 4.07, "anisotropy_energy_meV_per_magnetic_atom": 2.1, "easy_axis": "[120]", "hard_axis": "c", "direction_is_clear_of_the_k_point_error": true, "orbital_moments_μB": {"spins along [120]": {"Co": 0.031, "Ir1": 0.023}, "spins along a": {"Co": 0.028, "Ir1": 0.005}}}, "ground_state": {"method": "r²SCAN", "program": "dft", "energy_above_hull_meV_per_atom": 66, "magnetic_order": "antiferromagnetic"}, "notes_on_the_results": {"notes": ["In the calculated order, spins are opposed in all of the Co–Co pairs at 4.35 Å and in 2/3 at 4.69 Å. The real crystal's pattern can be another.", "Spin–orbit coupling is added to the collinear state by second variation. In r²SCAN the spin moments within atomic spheres are Co ±2.07, Ir1 ±0.13 μB.", "The easiest direction is [120]. Spins along a cost 2.10 meV per magnetic atom more, and along c, the hardest, 2.46. The barrier between the first two is K = 4.07 MJ/m³, to within about 0.36 from the k-points and how they are summed. The order has less symmetry than the crystal, and this is for the domain whose spins are reversed by the shortest step along [110] and kept by that along a.", "In meV per magnetic atom, the energy along a less that along [120] is made of +1.75 from spin–orbit coupling in second variation with smearing, +0.37 from removing the smearing and −0.01 from the dipolar fields between the atoms (without a sample's shape). Half the change in each element's spin–orbit energy is Co +0.26, Ir +0.75. That splits what two elements cause together equally between them, and would add up to the first part if second order were exact. Here the shares add up to +1.01, which is far from it, so they are at best a rough guide to which element causes the anisotropy.", "Orbital moments are means over a site's atoms, projected on orthogonalised (Löwdin) atomic orbitals, in second variation, and positive where parallel to the atom's spin.", "The dipolar part is summed over the spin density of the run without spin–orbit coupling. It leaves out each atom's field on itself, taking an atom to be all the points that lie nearest to it.", "In its projected form, r²SCAN sees the spin density only along the direction that is being tested, so a tilt of the spins away from that direction has no exchange field.", "The finest k-mesh has 10,125 points. The directions' energies are summed on it by tetrahedra, which have no smearing but converge more slowly with the k-mesh. The density, the spin and orbital moments and the elements' shares have a Gaussian smearing of 0.1 eV. The PAW data and the cutoff, of 627 eV, are the defaults of the DFT code.", "The remaining notes are on the crystal's structure and ground state.", "Another structure of this formula, one from Alexandria in space group Cmmm, lies 51 meV per atom below the crystal."]}, "run_times": {"this_property": ["r²SCAN single point (12 atoms, 375 k-points, spin-polarised): 57 s on 8 vCPUs (Intel Xeon).", "NumPy and SciPy, dipolar sum over the spin density: 4 s on 8 vCPUs (Intel Xeon).", "r²SCAN single point with force-theorem magnetic anisotropy, continued from the converged state, 2 runs (12 atoms, 375 k-points, spin-polarised): 8.9 min (3,000-point k-mesh for the non-self-consistent bands) and 26 min (10,125-point k-mesh for the non-self-consistent bands) on 8 vCPUs (Intel Xeon).", "Together these used 4.8 vCPU-hours."]}}